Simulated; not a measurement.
{"material": "amorphous La₂Si₂O₇ on Si", "family": "amorphous insulators on silicon, germanium and other cubic channels", "design": {"channel": "Si", "host": "Si", "guest": "La", "share": 0.5, "nitrogen": 0}, "what": "one periodic stack of amorphous La₂Si₂O₇ and Si(001), with two interfaces", "formula": "La20O86Si108", "method": "A stack is periodic, with two abrupt interfaces on Si(001), and has no native oxide, interlayer, hydrogen or fixed charge. The insulator has just enough extra anions to take the electrons of the faces' cut bonds. The insulator was melted and quenched between the faces by the learned potential PET-MAD, with every mass set to 25 u, under restraints that keep the channel whole, its back bonds free of anions, the anions apart and the film unpolarised. Then r²SCAN relaxed it for up to about eight steps at one k-point, with the channel's inner planes held, and lined up the two sides by the potentials at their atoms. The insulator's edges are medians over 6 cells of the glass alone, which PET-MAD quenched and r²SCAN relaxed. They are from PBE0 with 1/ε∞ of exact exchange, in one snapshot of PET-MAD's zero-point and 300 K vibrations. The channel's edges are HSE06's at r²SCAN's lattice, with the valence edge raised as spin–orbit coupling raises r²SCAN's. The code is our DFT code, but for the channel's lattice and spin–orbit shift and the glass's ε∞, which are VASP's.", "check_against_measurements": {"summary": "This method failed its check, against internal photoemission from one group on 12 channels and photoemission from seven groups on silicon. Between channels, a change in the insulator's conduction edge over the channel's valence edge was 0.68 eV off (root mean square), where 0.5 was allowed and predicting no change gives 0.70. A change of insulator was 0.69 eV off for electrons, against 0.64, and 0.87 for holes, against 0.92. Without silica, both were about twice as far off as predicting no change. Against internal photoemission, the conduction edges of insulators other than silica lay 0.5 eV too low on silicon, on average, and 0.5 eV too high on germanium. Barriers for holes were 0.7 eV too high on average, and Al₂O₃'s and HfO₂'s on silicon 0.9 to 2.3 eV too high. Nine of the alloy channels weren't compared, SiGe among them. The channel's gap, which the barrier for electrons subtracts, is unchecked, as are the density, the permittivity and the bonds.", "properties": {}}, "caveats": ["The potential feels no long-range field, and it sets where the ions near the interface end up, and so the interface's dipole. Melting eight pairs again in r²SCAN moved their mean barriers by up to 0.7 eV, and the standard errors leave that out.", "A stack has a gap if r²SCAN gives it over 0.3 eV at its one k-point. The others are averaged in, and the mean is unsound if they are the majority.", "By our own rule, a cell is partly crystallised if its cations' strongest Bragg peak is over half a perfect crystal's. Glassy ones have 0.15 to 0.4 of it, and some lie between.", "The hybrid's gaps of these glasses can miss those of real films by about 2 eV either way. Silica's is 9.9 eV against a measured 8.9 (Afanas'ev and Stesmans, 2000)."], "against_photoemission": "This very pair wasn't compared. In the check's AlLaO₃ on Si, the insulator's conduction edge over the channel's valence edge is within 0.1 eV of one group's measured value, and the barrier for holes is 0.36 eV above what follows from that group's gap of the insulator. In the check's Si₀.₆Hf₀.₄O₂ on Si, the insulator's conduction edge over the channel's valence edge is 0.28 eV above one group's measured value, and the barrier for holes is 1.22 eV above one group's measured value. In the check's LaLuO₃ on Si, the insulator's conduction edge over the channel's valence edge is 0.12 eV below one group's measured value, and the barrier for holes is 0.21 eV above what follows from that group's gap of the insulator. In the check's LaScO₃ on Si, the insulator's conduction edge over the channel's valence edge is 0.18 eV below one group's measured value, and the barrier for holes is within 0.1 eV of what follows from that group's gap of the insulator. In the check's SiO₂ on Si, the insulator's conduction edge over the channel's valence edge is 0.11 eV below the median of 3 series of measurements (whose values span 0.2 eV), and the barrier for holes is 1.13 eV above the median of 5 series of measurements (whose values span 0.5 eV). This design may miss by another amount.", "this_stack": {"electron_barrier_ev": 2.399, "hole_barrier_ev": 3.23, "r2scan_gap_at_one_k_point_ev": 1.152}, "mean_of_all_stacks": {"electron_barrier_ev": 2.336, "hole_barrier_ev": 3.301, "percent_with_a_gap": 80.0}, "partly_crystallised": false, "strongest_bragg_peak_of_the_cations": 0.167, "mean_atom_of_the_channel_faces": {"bonds_to_insulator_anions": 2.0, "bonds_to_insulator_cations": 0.0, "bonds_along_the_face": 0.0, "share_with_under_four_bonds": 0.0}, "largest_force_left_ev_angstrom": 0.203, "quench_ps": 13.8, "structure_from_learned_potential": {"lattice_angstrom": [[10.88, 0.0, 0.0], [0.0, 10.88, 0.0], [0.0, 0.0, 30.422]], "sites_fractional": [["Si", 0.9824, 0.9764, 0.4473], ["Si", 0.2688, 0.2708, 0.4483], ["Si", 0.9851, 0.4851, 0.4454], ["Si", 0.273, 0.7807, 0.4491], ["Si", 0.4895, 0.9773, 0.446], ["Si", 0.7797, 0.2735, 0.4513], ["Si", 0.4756, 0.488, 0.449], ["Si", 0.7832, 0.7568, 0.4459], ["Si", 0.1284, 0.3749, 0.4021], ["Si", 0.3781, 0.124, 0.4049], ["Si", 0.1284, 0.8776, 0.4022], ["Si", 0.3726, 0.6297, 0.4038], ["Si", 0.6274, 0.377, 0.4082], ["Si", 0.8721, 0.1224, 0.4055], ["Si", 0.6306, 0.8663, 0.4038], ["Si", 0.8819, 0.6216, 0.399], ["Si", 0.9997, 0.2469, 0.3591], ["Si", 0.2511, 0.0049, 0.3581], ["Si", 0.0055, 0.7514, 0.3569], ["Si", 0.2501, 0.5028, 0.3578], ["Si", 0.503, 0.2517, 0.3603], ["Si", 0.7484, 0.9995, 0.3589], ["Si", 0.5023, 0.7476, 0.3582], ["Si", 0.7467, 0.499, 0.3584], ["Si", 0.125, 0.125, 0.3129], ["Si", 0.375, 0.375, 0.3129], ["Si", 0.125, 0.625, 0.3129], ["Si", 0.375, 0.875, 0.3129], ["Si", 0.625, 0.125, 0.3129], ["Si", 0.875, 0.375, 0.3129], ["Si", 0.625, 0.625, 0.3129], ["Si", 0.875, 0.875, 0.3129], ["Si", 0.0, 0.0, 0.2682], ["Si", 0.25, 0.25, 0.2682], ["Si", 0.0, 0.5, 0.2682], ["Si", 0.25, 0.75, 0.2682], ["Si", 0.5, 0.0, 0.2682], ["Si", 0.75, 0.25, 0.2682], ["Si", 0.5, 0.5, 0.2682], ["Si", 0.75, 0.75, 0.2682], ["Si", 0.125, 0.375, 0.2235], ["Si", 0.375, 0.125, 0.2235], ["Si", 0.125, 0.875, 0.2235], ["Si", 0.375, 0.625, 0.2235], ["Si", 0.625, 0.375, 0.2235], ["Si", 0.875, 0.125, 0.2235], ["Si", 0.625, 0.875, 0.2235], ["Si", 0.875, 0.625, 0.2235], ["Si", 0.0, 0.25, 0.1788], ["Si", 0.25, 0.0, 0.1788], ["Si", 0.0, 0.75, 0.1788], ["Si", 0.25, 0.5, 0.1788], ["Si", 0.5, 0.25, 0.1788], ["Si", 0.75, 0.0, 0.1788], ["Si", 0.5, 0.75, 0.1788], ["Si", 0.75, 0.5, 0.1788], ["Si", 0.125, 0.125, 0.1341], ["Si", 0.375, 0.375, 0.1341], ["Si", 0.125, 0.625, 0.1341], ["Si", 0.375, 0.875, 0.1341], ["Si", 0.625, 0.125, 0.1341], ["Si", 0.875, 0.375, 0.1341], ["Si", 0.625, 0.625, 0.1341], ["Si", 0.875, 0.875, 0.1341], ["Si", 0.001, 0.9965, 0.0915], ["Si", 0.2616, 0.2403, 0.0916], ["Si", 0.0031, 0.502, 0.0904], ["Si", 0.2505, 0.751, 0.088], ["Si", 0.5025, 0.9932, 0.0862], ["Si", 0.7464, 0.2504, 0.0891], ["Si", 0.5115, 0.4972, 0.0884], ["Si", 0.7564, 0.7379, 0.0887], ["Si", 0.1379, 0.3736, 0.0532], ["Si", 0.3785, 0.1233, 0.0403], ["Si", 0.1256, 0.8829, 0.0435], ["Si", 0.3844, 0.6243, 0.0471], ["Si", 0.6398, 0.3785, 0.0385], ["Si", 0.8664, 0.1124, 0.0491], ["Si", 0.6256, 0.8517, 0.0444], ["Si", 0.8853, 0.6184, 0.0401], ["Si", 0.0057, 0.2442, 0.0178], ["Si", 0.2066, 0.0449, 0.9993], ["Si", 0.9822, 0.778, 0.0001], ["Si", 0.2802, 0.4749, 0.0084], ["Si", 0.4867, 0.2741, 0.9987], ["Si", 0.7641, 0.9648, 0.004], ["Si", 0.4968, 0.7371, 0.9946], ["Si", 0.8149, 0.4551, 0.9923], ["O", 0.4259, 0.8405, 0.9671], ["Si", 0.9005, 0.1781, 0.8887], ["Si", 0.8618, 0.9422, 0.6095], ["O", 0.5864, 0.9, 0.7449], ["La", 0.5797, 0.3626, 0.8505], ["O", 0.8347, 0.6441, 0.7901], ["O", 0.9463, 0.3141, 0.6896], ["O", 0.2817, 0.117, 0.8002], ["O", 0.4089, 0.2618, 0.6658], ["O", 0.034, 0.5496, 0.4897], ["O", 0.7749, 0.8518, 0.8503], ["O", 0.371, 0.4715, 0.7275], ["O", 0.9293, 0.8634, 0.7131], ["La", 0.3707, 0.2577, 0.7456], ["La", 0.2735, 0.5246, 0.8456], ["O", 0.1181, 0.2118, 0.6392], ["Si", 0.0949, 0.3132, 0.6774], ["O", 0.2268, 0.1646, 0.8851], ["Si", 0.6442, 0.1216, 0.9293], ["Si", 0.0351, 0.915, 0.7469], ["O", 0.159, 0.8374, 0.7339], ["Si", 0.1477, 0.0466, 0.9015], ["O", 0.8881, 0.2961, 0.5749], ["O", 0.2112, 0.5586, 0.9718], ["O", 0.3694, 0.3836, 0.4617], ["O", 0.0685, 0.6282, 0.8204], ["O", 0.9662, 0.3073, 0.9003], ["La", 0.9858, 0.2395, 0.7716], ["O", 0.0438, 0.0181, 0.4929], ["O", 0.3065, 0.8331, 0.6203], ["La", 0.6893, 0.0146, 0.8104], ["La", 0.6402, 0.7096, 0.8236], ["La", 0.5914, 0.8458, 0.677], ["O", 0.4296, 0.4862, 0.8988], ["O", 0.8771, 0.6534, 0.5626], ["O", 0.2095, 0.7324, 0.4939], ["O", 0.5694, 0.0374, 0.4845], ["O", 0.1651, 0.2847, 0.7233], ["O", 0.1178, 0.3921, 0.5656], ["La", 0.976, 0.4936, 0.6064], ["Si", 0.4551, 0.5738, 0.7531], ["La", 0.0732, 0.1828, 0.5503], ["O", 0.5679, 0.2021, 0.7882], ["O", 0.4946, 0.5516, 0.498], ["O", 0.1468, 0.3187, 0.8226], ["Si", 0.944, 0.5534, 0.8065], ["Si", 0.6743, 0.2647, 0.7571], ["La", 0.6286, 0.0326, 0.554], ["O", 0.5783, 0.0775, 0.8851], ["O", 0.8881, 0.4886, 0.8521], ["O", 0.999, 0.0705, 0.9049], ["O", 0.4873, 0.5257, 0.8028], ["O", 0.6784, 0.0128, 0.9632], ["O", 0.8637, 0.1576, 0.8384], ["O", 0.9164, 0.062, 0.6346], ["O", 0.1546, 0.6562, 0.5873], ["Si", 0.9278, 0.4503, 0.9015], ["Si", 0.2914, 0.6865, 0.6058], ["O", 0.2229, 0.6827, 0.8958], ["O", 0.8742, 0.8748, 0.9842], ["Si", 0.9059, 0.7609, 0.6753], ["O", 0.3272, 0.0686, 0.6224], ["O", 0.6604, 0.2407, 0.581], ["O", 0.4377, 0.9496, 0.5592], ["O", 0.1027, 0.1542, 0.9912], ["Si", 0.5008, 0.5759, 0.5511], ["O", 0.173, 0.9306, 0.8705], ["La", 0.4035, 0.9077, 0.8961], ["Si", 0.7543, 0.6113, 0.5377], ["Si", 0.2543, 0.2233, 0.8365], ["La", 0.5104, 0.448, 0.6533], ["O", 0.2054, 0.2517, 0.4958], ["O", 0.6154, 0.3157, 0.7118], ["O", 0.7438, 0.46, 0.5374], ["O", 0.72, 0.9167, 0.6198], ["O", 0.0574, 0.0561, 0.731], ["O", 0.3369, 0.6175, 0.6501], ["Si", 0.1389, 0.6293, 0.9339], ["Si", 0.3161, 0.9543, 0.5868], ["O", 0.8773, 0.9551, 0.5575], ["O", 0.3817, 0.6625, 0.5632], ["O", 0.5526, 0.2226, 0.9531], ["O", 0.4959, 0.9006, 0.8258], ["O", 0.7424, 0.4384, 0.6488], ["O", 0.7648, 0.721, 0.6783], ["La", 0.2223, 0.5009, 0.519], ["O", 0.3765, 0.3732, 0.9872], ["O", 0.5553, 0.6306, 0.9608], ["O", 0.647, 0.5532, 0.8804], ["O", 0.7445, 0.6766, 0.4896], ["O", 0.7494, 0.2344, 0.5031], ["O", 0.4792, 0.4544, 0.5789], ["O", 0.8237, 0.484, 0.9388], ["O", 0.174, 0.9721, 0.5712], ["La", 0.1234, 0.0133, 0.6601], ["O", 0.8889, 0.3746, 0.4592], ["O", 0.3732, 0.3148, 0.8369], ["O", 0.1324, 0.4494, 0.6611], ["O", 0.9834, 0.6361, 0.6811], ["O", 0.3613, 0.6895, 0.76], ["O", 0.2206, 0.0056, 0.9471], ["O", 0.0441, 0.7343, 0.9526], ["La", 0.792, 0.5185, 0.718], ["O", 0.5616, 0.0678, 0.6506], ["Si", 0.5268, 0.596, 0.9089], ["La", 0.1873, 0.6038, 0.7107], ["La", 0.9849, 0.8117, 0.8572], ["O", 0.9759, 0.4624, 0.7661], ["O", 0.9522, 0.8299, 0.6294], ["La", 0.0357, 0.8085, 0.534], ["O", 0.8889, 0.8577, 0.4637], ["O", 0.6261, 0.6517, 0.5628], ["O", 0.9158, 0.3429, 0.9928], ["O", 0.7779, 0.1621, 0.7459], ["O", 0.4845, 0.7181, 0.8826], ["O", 0.7754, 0.1878, 0.9185], ["O", 0.5738, 0.6045, 0.723], ["La", 0.7666, 0.2214, 0.6548], ["La", 0.3658, 0.9161, 0.7688], ["O", 0.3681, 0.0537, 0.7053], ["Si", 0.7575, 0.3137, 0.5497], ["Si", 0.4251, 0.1155, 0.66], ["O", 0.7267, 0.3801, 0.785], ["O", 0.0539, 0.524, 0.9111], ["O", 0.3829, 0.8784, 0.4617], ["O", 0.9862, 0.9172, 0.796]]}, "structure_after_r2scan": {"lattice_angstrom": [[10.88, 0.0, 0.0], [0.0, 10.88, 0.0], [0.0, 0.0, 30.422]], "sites_fractional": [["Si", 0.9753, 0.9805, 0.4476], ["Si", 0.2666, 0.273, 0.446], ["Si", 0.9845, 0.4871, 0.4441], ["Si", 0.2692, 0.7851, 0.448], ["Si", 0.4858, 0.9794, 0.4424], ["Si", 0.7776, 0.2776, 0.4493], ["Si", 0.4729, 0.491, 0.4472], ["Si", 0.7796, 0.7564, 0.4437], ["Si", 0.1267, 0.3763, 0.4008], ["Si", 0.3747, 0.1266, 0.4031], ["Si", 0.1247, 0.8834, 0.4025], ["Si", 0.3689, 0.6324, 0.403], ["Si", 0.6255, 0.3804, 0.4073], ["Si", 0.8684, 0.1248, 0.4046], ["Si", 0.6277, 0.8662, 0.4023], ["Si", 0.8811, 0.6227, 0.3977], ["Si", 0.9987, 0.247, 0.3584], ["Si", 0.2499, 0.0047, 0.3572], ["Si", 0.0061, 0.7533, 0.3566], ["Si", 0.2499, 0.5029, 0.357], ["Si", 0.5026, 0.2526, 0.3594], ["Si", 0.7476, 0.9987, 0.3581], ["Si", 0.5008, 0.7471, 0.3572], ["Si", 0.747, 0.4992, 0.3575], ["Si", 0.125, 0.125, 0.3129], ["Si", 0.375, 0.375, 0.3129], ["Si", 0.125, 0.625, 0.3129], ["Si", 0.375, 0.875, 0.3129], ["Si", 0.625, 0.125, 0.3129], ["Si", 0.875, 0.375, 0.3129], ["Si", 0.625, 0.625, 0.3129], ["Si", 0.875, 0.875, 0.3129], ["Si", 0.0, 0.0, 0.2682], ["Si", 0.25, 0.25, 0.2682], ["Si", 0.0, 0.5, 0.2682], ["Si", 0.25, 0.75, 0.2682], ["Si", 0.5, 0.0, 0.2682], ["Si", 0.75, 0.25, 0.2682], ["Si", 0.5, 0.5, 0.2682], ["Si", 0.75, 0.75, 0.2682], ["Si", 0.125, 0.375, 0.2235], ["Si", 0.375, 0.125, 0.2235], ["Si", 0.125, 0.875, 0.2235], ["Si", 0.375, 0.625, 0.2235], ["Si", 0.625, 0.375, 0.2235], ["Si", 0.875, 0.125, 0.2235], ["Si", 0.625, 0.875, 0.2235], ["Si", 0.875, 0.625, 0.2235], ["Si", 0.0, 0.25, 0.1788], ["Si", 0.25, 0.0, 0.1788], ["Si", 0.0, 0.75, 0.1788], ["Si", 0.25, 0.5, 0.1788], ["Si", 0.5, 0.25, 0.1788], ["Si", 0.75, 0.0, 0.1788], ["Si", 0.5, 0.75, 0.1788], ["Si", 0.75, 0.5, 0.1788], ["Si", 0.125, 0.125, 0.1341], ["Si", 0.375, 0.375, 0.1341], ["Si", 0.125, 0.625, 0.1341], ["Si", 0.375, 0.875, 0.1341], ["Si", 0.625, 0.125, 0.1341], ["Si", 0.875, 0.375, 0.1341], ["Si", 0.625, 0.625, 0.1341], ["Si", 0.875, 0.875, 0.1341], ["Si", 0.9986, 0.9987, 0.0908], ["Si", 0.2573, 0.2433, 0.091], ["Si", 0.0015, 0.5038, 0.0909], ["Si", 0.2471, 0.7534, 0.0886], ["Si", 0.5002, 0.994, 0.086], ["Si", 0.7448, 0.2518, 0.0887], ["Si", 0.5098, 0.498, 0.0886], ["Si", 0.7528, 0.7406, 0.0888], ["Si", 0.1311, 0.3756, 0.0524], ["Si", 0.373, 0.1228, 0.0399], ["Si", 0.122, 0.8834, 0.0425], ["Si", 0.3766, 0.6228, 0.0488], ["Si", 0.6376, 0.3809, 0.0376], ["Si", 0.8634, 0.1145, 0.0481], ["Si", 0.6198, 0.851, 0.0435], ["Si", 0.8827, 0.6205, 0.0413], ["Si", 0.9995, 0.2485, 0.0157], ["Si", 0.1992, 0.0468, 0.9981], ["Si", 0.9764, 0.7783, 0.9997], ["Si", 0.2725, 0.4777, 0.0079], ["Si", 0.4784, 0.2774, 0.0002], ["Si", 0.7605, 0.9649, 0.0043], ["Si", 0.4858, 0.7323, 0.996], ["Si", 0.8158, 0.4619, 0.992], ["O", 0.4096, 0.8329, 0.9689], ["Si", 0.875, 0.1921, 0.8866], ["Si", 0.8529, 0.9524, 0.6061], ["O", 0.5489, 0.9273, 0.7468], ["La", 0.5417, 0.3238, 0.8641], ["O", 0.8344, 0.6494, 0.7797], ["O", 0.9297, 0.3401, 0.6774], ["O", 0.2321, 0.129, 0.794], ["O", 0.3826, 0.2765, 0.665], ["O", 0.0348, 0.5522, 0.4881], ["O", 0.7485, 0.8305, 0.8419], ["O", 0.3368, 0.4956, 0.7308], ["O", 0.8688, 0.8486, 0.7143], ["La", 0.346, 0.2767, 0.7441], ["La", 0.249, 0.5189, 0.8443], ["O", 0.1133, 0.2247, 0.6376], ["Si", 0.0806, 0.3234, 0.6758], ["O", 0.2145, 0.1591, 0.8821], ["Si", 0.6319, 0.1228, 0.9313], ["Si", 0.9836, 0.9282, 0.7345], ["O", 0.1122, 0.8634, 0.7177], ["Si", 0.1226, 0.0539, 0.9017], ["O", 0.8937, 0.3172, 0.5676], ["O", 0.2071, 0.5608, 0.97], ["O", 0.3684, 0.3846, 0.4593], ["O", 0.0686, 0.6226, 0.8053], ["O", 0.9174, 0.3348, 0.8859], ["La", 0.9682, 0.2191, 0.7734], ["O", 0.0236, 0.0202, 0.4956], ["O", 0.3132, 0.8472, 0.6179], ["La", 0.6349, 0.9975, 0.8152], ["La", 0.6475, 0.6424, 0.8248], ["La", 0.5779, 0.8673, 0.68], ["O", 0.4023, 0.4858, 0.8997], ["O", 0.8737, 0.6478, 0.5599], ["O", 0.2032, 0.7376, 0.4925], ["O", 0.5679, 0.0472, 0.4787], ["O", 0.1348, 0.2838, 0.7234], ["O", 0.1299, 0.4029, 0.5648], ["La", 0.9818, 0.497, 0.6038], ["Si", 0.425, 0.6055, 0.7511], ["La", 0.0751, 0.1934, 0.5514], ["O", 0.5486, 0.198, 0.7933], ["O", 0.4865, 0.5558, 0.4964], ["O", 0.116, 0.3247, 0.8258], ["Si", 0.9349, 0.5559, 0.8005], ["Si", 0.6378, 0.2919, 0.7656], ["La", 0.6291, 0.0398, 0.547], ["O", 0.5644, 0.0841, 0.8868], ["O", 0.8771, 0.553, 0.8532], ["O", 0.9843, 0.1082, 0.9092], ["O", 0.4322, 0.5833, 0.8039], ["O", 0.6746, 0.0157, 0.9638], ["O", 0.8388, 0.1423, 0.8389], ["O", 0.9378, 0.0734, 0.6108], ["O", 0.1495, 0.6761, 0.5873], ["Si", 0.9134, 0.4768, 0.8984], ["Si", 0.2899, 0.7019, 0.6031], ["O", 0.2147, 0.6901, 0.8951], ["O", 0.8692, 0.8759, 0.9833], ["Si", 0.8704, 0.7592, 0.671], ["O", 0.3241, 0.0854, 0.6158], ["O", 0.6715, 0.238, 0.5798], ["O", 0.437, 0.96, 0.5543], ["O", 0.101, 0.1607, 0.9905], ["Si", 0.4959, 0.5828, 0.5496], ["O", 0.1231, 0.9348, 0.8709], ["La", 0.3596, 0.8711, 0.8968], ["Si", 0.7483, 0.6122, 0.5356], ["Si", 0.2238, 0.2261, 0.8343], ["La", 0.4859, 0.459, 0.6542], ["O", 0.2031, 0.2523, 0.4933], ["O", 0.5609, 0.3424, 0.7237], ["O", 0.7266, 0.4622, 0.534], ["O", 0.727, 0.975, 0.6324], ["O", 0.9782, 0.0639, 0.712], ["O", 0.3314, 0.6306, 0.647], ["Si", 0.131, 0.63, 0.9327], ["Si", 0.3168, 0.9651, 0.5826], ["O", 0.8265, 0.9193, 0.5557], ["O", 0.3774, 0.6731, 0.5602], ["O", 0.537, 0.2249, 0.953], ["O", 0.4319, 0.9233, 0.8285], ["O", 0.6982, 0.4193, 0.6526], ["O", 0.7305, 0.7162, 0.6653], ["La", 0.2266, 0.5076, 0.5159], ["O", 0.3696, 0.3763, 0.987], ["O", 0.5377, 0.6202, 0.9631], ["O", 0.6279, 0.5131, 0.8877], ["O", 0.7412, 0.6755, 0.4871], ["O", 0.745, 0.2369, 0.5008], ["O", 0.4697, 0.4634, 0.5779], ["O", 0.8273, 0.5128, 0.9404], ["O", 0.1734, 0.9743, 0.5678], ["La", 0.1207, 0.0209, 0.6541], ["O", 0.8874, 0.3775, 0.458], ["O", 0.3461, 0.3148, 0.8319], ["O", 0.1314, 0.4591, 0.6623], ["O", 0.952, 0.6364, 0.6779], ["O", 0.3419, 0.7286, 0.7412], ["O", 0.2024, 0.0055, 0.9454], ["O", 0.033, 0.7281, 0.9524], ["La", 0.7736, 0.5095, 0.7137], ["O", 0.5416, 0.0871, 0.6578], ["Si", 0.5117, 0.5837, 0.9113], ["La", 0.1686, 0.6312, 0.7039], ["La", 0.9544, 0.8162, 0.8434], ["O", 0.9301, 0.4351, 0.7709], ["O", 0.9346, 0.841, 0.6307], ["La", 0.0269, 0.8103, 0.5327], ["O", 0.8849, 0.8575, 0.4609], ["O", 0.6215, 0.6588, 0.5601], ["O", 0.9131, 0.3457, 0.9874], ["O", 0.7589, 0.225, 0.7447], ["O", 0.4976, 0.7104, 0.8838], ["O", 0.7541, 0.2014, 0.9186], ["O", 0.5588, 0.6144, 0.7277], ["La", 0.7549, 0.2099, 0.6565], ["La", 0.3277, 0.9345, 0.7663], ["O", 0.3271, 0.0676, 0.7006], ["Si", 0.7571, 0.3191, 0.547], ["Si", 0.4019, 0.1311, 0.6591], ["O", 0.663, 0.4055, 0.8], ["O", 0.0553, 0.5204, 0.9071], ["O", 0.3804, 0.8818, 0.4602], ["O", 0.9731, 0.9454, 0.7865]]}, "definitions": "The barrier for holes is the channel's valence edge less the insulator's, and that for electrons is the insulator's conduction edge less the channel's. By our own rule, the glass's valence edge passes over one filled level for every 20 anions, which in oxides usually puts it 0.2 to 0.7 eV under the highest, and with nitrogen can put it further. Its conduction edge passes over up to as many empty levels that are spread over fewer than ten atoms.", "run_times": ["r²SCAN and HSE06 on the channel's crystal in our DFT code (8 atoms): 26 s on 16 vCPUs (Intel Xeon).", "melt, quench and vibrations of the glass with PET-MAD, 6 runs (99 atoms): 2,179 to 2,580 s each on 4 vCPUs (AMD EPYC).", "r²SCAN relaxation of the glass in our DFT code, 6 runs (99 atoms): 121 to 336 s each on 16 vCPUs (AMD EPYC, Intel Xeon).", "levels of the glass in our DFT code, once with HSE06 and twice with dielectric-dependent PBE0, 6 runs (99 atoms): 197 to 767 s each on 16 vCPUs (AMD EPYC, Intel Xeon).", "melt and quench of the insulator on the channel with PET-MAD, 10 runs (214 atoms): 912 to 1,301 s each on 16 vCPUs (AMD EPYC).", "r²SCAN relaxation of the stack in our DFT code, 10 runs (214 atoms): 134 to 313 s each on 16 vCPUs (AMD EPYC, Intel Xeon)."]}